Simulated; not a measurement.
{"formula": "MnCrV4O12", "space_group": "P1", "property": "refractive index and optical absorption", "method": {"name": "r²SCAN+U by independent particles, moved to HSE06's gap, without excitons, local fields, phonons or spin–orbit coupling", "program": "dft", "known_error": "We have no test on magnets, and in our tests on 54 other crystals with direct gaps over 1.2 eV, it missed the refractive index measured below the gap by 3% on average."}, "notes": ["HSE06 can hold up moments and open a false gap in a compound that is really a metal, as many with one d electron or a mixed valence are.", "The onsets share the error of HSE06's gap. In our tests on 44 magnetic insulators of 3d metals, HSE06 missed the measured gap, mostly an edge of absorption, by 0.7 eV on average, and was usually too wide.", "The remaining notes are on the crystal's structure and ground state.", "In our tests on oxides, the gap in r²SCAN with a U missed measured ones by 0.5 eV on average, and was about as often too wide as too narrow.", "r²SCAN+U can choose the wrong magnetic order, or give one to a crystal that really has none.", "With a U, an order of the d orbitals can distort a crystal far more than it really does."], "caution": "Some of these results are doubtful; see the notes after them.", "structure": {"cell": {"a": 5.746, "b": 6.678, "c": 6.763, "alpha": 83.78, "beta": 75.41, "gamma": 74.63}, "sites": [["Mn", "1a", 0, 0, 0], ["Cr", "1a", 0.496, 0.8293, 0.1708], ["V", "1a", 0.4803, 0.3041, 0.2961], ["V", "1a", 0.4895, 0.7136, 0.6928], ["V", "1a", 0.9824, 0.5261, 0.8861], ["V", "1a", 0.9934, 0.1184, 0.4721], ["O", "1a", 0.1262, 0.9465, 0.2836], ["O", "1a", 0.1848, 0.2931, 0.4412], ["O", "1a", 0.2741, 0.5454, 0.7493], ["O", "1a", 0.3955, 0.8718, 0.9062], ["O", "1a", 0.4633, 0.5416, 0.1888], ["O", "1a", 0.537, 0.823, 0.4516], ["O", "1a", 0.5754, 0.1137, 0.1258], ["O", "1a", 0.6876, 0.2509, 0.4582], ["O", "1a", 0.7888, 0.5445, 0.7243], ["O", "1a", 0.854, 0.7321, 0.05], ["O", "1a", 0.9905, 0.9956, 0.6956], ["O", "1a", 0.9994, 0.3006, 0.0223]], "relaxed_in": "r²SCAN+U (U = 1.7 eV on Mn, 1 eV on Cr and 1 eV on V)", "starting_structure": "a calculated one from the Alexandria database"}, "values": {"refractive_index_at_long_wavelengths": 2.26, "electronic_permittivity": 5.12, "refractive_index_at_589_nm": 2.38, "refractive_index_at_589_nm_by_polarisation": {"at 35° from b": 2.23, "at 37° from a": 2.34, "at 19° from c": 2.57}, "birefringence_at_long_wavelengths": 0.206, "birefringence_at_589_nm": 0.336, "abbe_number": null, "onset_of_direct_absorption_at_1_per_μm_eV": 1.53, "onset_above_band_gap_eV": 0.07, "onset_of_direct_absorption_at_10_per_μm_eV": 2.55, "direct_absorption_at_589_nm_per_μm": 2.1, "efficiency_of_an_ideal_solar_cell_0.5_μm_thick_by_direct_absorption_percent": 28.7}, "ground_state": {"method": "r²SCAN+U", "program": "dft", "energy_above_hull_meV_per_atom": 46, "magnetic_order": "antiferromagnetic"}, "notes_on_the_results": {"notes": ["Every transition is moved up by 1.16 eV, which makes the least direct gap 1.53 eV, as in HSE06. The band gap in HSE06 is 1.46 eV, and without phonons nothing is absorbed between the two.", "The transition across r²SCAN+U's least direct gap is forbidden or nearly so: its Kane energy 2|p|²/m is under 0.01 eV. No transition at that point up to 3.0 eV higher has a mean Kane energy of 1 eV.", "Some polarisation reaches 1 per μm at 1.53 eV, and at 1.69 eV all of them do, a spread of 0.16 eV. The first polarisation lies at 36° from c and the last at 14° from b, 63° apart.", "Up to 9 eV, the mean ε₂, smoothed, has peaks of 1.8 at 2.6 eV and 5.5 at 5.7 eV.", "Light of 589 nm lies above the direct gap, so the index there is the real part of a complex one, which we haven't tested and which can change fast with the wavelength. The mean index rises by 0.1059 from 656 to 486 nm, for an Abbe number of 13.2, which doesn't count, since the crystal absorbs at or near those wavelengths.", "Sunlight (AM1.5G) offers 30.5 mA/cm² above the band gap of 1.46 eV, of which a film 500 nm thick on a mirror, with no reflection at its front, absorbs 26.9 by direct transitions. With only the radiative loss of a perfect absorber with that gap, a film's efficiency would be 28.7%. That is as uncertain as the absorption near the edge.", "The shift exceeds the gap that it corrects, so the strength of the absorption near the edge is uncertain. Where that absorption is strong, the index is uncertain too, even at long wavelengths. In a magnet one shift for all transitions is crude, and those within an ion's own shell, which colour many such crystals, are missing.", "The remaining notes are on the crystal's structure and ground state.", "The crystal's relaxation began in space group C2 with 18 atoms in the primitive cell, and didn't keep that symmetry.", "Against the structure on which the magnetic orders were first compared, the lowest one's relaxation strains the crystal by up to 1.3% and shifts atoms by up to 0.09 Å."]}, "run_times": {"this_property": ["HSE06 single point with band energies (36 atoms, 18 k-points, bands at 7 k-points, spin-polarised): 6.7 min on 16 vCPUs (AMD EPYC).", "r²SCAN+U single point with independent-particle optics (36 atoms, 192 k-points, 165 empty bands, spin-polarised): 66 min on 32 vCPUs (AMD EPYC).", "r²SCAN+U single point with independent-particle optics (36 atoms, 192 k-points, 1 k-point for the optics, 102 empty bands, spin-polarised): 22 min on 16 vCPUs (AMD EPYC).", "Together these used 43 vCPU-hours."]}}